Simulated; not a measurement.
{"formula": "Na3Pu2ZrS6", "space_group": "C2/m", "property": "orbital make-up of the electronic states", "method": {"name": "r²SCAN, with Löwdin's projections of the states", "program": "our DFT code", "known_error": "In our tests on 61 crystals, our DFT code and VASP agreed within 0.05 eV on a centre and 1 point on a share nine times in ten, but another choice of orbitals often changes a share by 10 to 60% of itself, and typically moves a centre by 0.1 eV, or by 0.3 for an early metal's d and 0.7 for a metal's p."}, "notes": ["Our DFT code projects the states on free atoms' orbitals, made orthogonal by Löwdin's method, and our own script averages over energy, so counts and shares are approximate.", "A shell's centre is the mean energy of the middle 80% of its filled states, over all its element's atoms, and its marks are the means around their 10% and 90% points. Its count includes its share of the bonds, so a formally empty shell has one too.", "Energies are from the Fermi level, and states are counted down to −12 eV, or −17 for Pu 6d, Zr 4d and S 3p. A shell may have gaps between its marks, so its centre is a mean and needn't be a level. Weight in a distant band can pull a mark far out, and the centre too.", "In reality the 5f states of Pu are much changed by spin–orbit coupling and by correlation, which are left out, so their figures are only a rough guide.", "Densities of states are of both spins, and are converged to about 5%, except beside narrow peaks and in dips. Those at the Fermi level are averaged over about 0.1 eV, so beside a steep edge they take in its tail.", "The rest of the states lies in shells that aren't named, such as most elements' outer s, or in no orbital, as between the atoms. Most metals' empty p shells aren't projected on, so their neighbours' counts and shares take in part of that weight.", "The d shell of Pu is wide enough to take in part of the neighbours' states, so its weight in the filled states and at the Fermi level can be too high.", "The remaining notes are on the crystal's structure and ground state.", "A partly filled 5f shell has several states in r²SCAN, and a calculation can end in one that is up to 0.1 eV per atom above the lowest, with another gap and another ranking of the magnetic orders. In our tests, r²SCAN's volumes for metals with moments on plutonium ran from 6% too small to 10% too large.", "The ground state's moments on plutonium are the spins alone, without the orbital moments that spin–orbit coupling brings. The real moments on plutonium, and their order, may be quite different, and in many such metals they vanish.", "DFT can miss strong correlation in the 5f bands of plutonium, so the real states at the Fermi level may be quite different.", "r²SCAN can give a metal moments that are too large, or that the real one lacks, and can choose the wrong order."], "caution": "The crystal's structure or ground state is in some doubt; see the notes after the results.", "values": {"filled_shells": {"Pu 6d": {"electrons_per_atom": 2.0, "centre_eV": null, "lower_mark_eV": null, "upper_mark_eV": -2.9}, "Pu 5f": {"electrons_per_atom": 5.4, "centre_eV": -1.0, "lower_mark_eV": -2.5, "upper_mark_eV": -0.5}, "Zr 4d": {"electrons_per_atom": 2.6, "centre_eV": null, "lower_mark_eV": null, "upper_mark_eV": -0.8}, "S 3p": {"electrons_per_atom": 4.8, "centre_eV": -3.97, "lower_mark_eV": -5.2, "upper_mark_eV": -3.0}}, "states_at_the_fermi_level_per_eV_per_atom": 0.38, "mean_states_per_eV_per_atom_in_ranges_from_the_fermi_level": {"−1.5 to 0 eV": 0.56, "−0.3 to 0 eV": 0.28, "0 to 0.3 eV": 0.45, "0 to 1.5 eV": 0.5}, "shares_at_the_fermi_level_percent": {"Pu 5f": 63, "Zr 4d": 20, "Pu 6d": 9, "S 3p": 5, "the rest": 4}, "states_at_the_fermi_level_per_eV_per_atom_of_its_element": {"Pu 6d": 0.19, "Pu 5f": 1.41, "Zr 4d": 0.89, "S 3p": 0.04}}, "structure": {"cell": {"a": 6.836, "b": 12.004, "c": 7.006, "beta": 109.35}, "sites": [["Na", "2a", 0, 0, 0], ["Na", "4g", 0, 0.3324, 0], ["Pu", "4h", 0, 0.1661, 0.5], ["Zr", "2d", 0, 0.5, 0.5], ["S", "4i", 0.2605, 0, 0.7274], ["S", "8j", 0.2322, 0.3439, 0.7286]], "relaxed_in": "r²SCAN", "starting_structure": "a calculated one from the Alexandria database"}, "ground_state": {"method": "r²SCAN", "program": "our DFT code", "energy_above_hull_meV_per_atom": 13, "magnetic_order": "ferromagnetic", "kind_of_order_is_decided_in_this_method": false}, "notes_on_the_results": {"notes": ["Part of Pu 6d lies far down, among the s bands, which pull its lower mark down to −13.7 eV, and can pull its centre too, which comes out at −6.07 eV, so neither is given as a value.", "Part of Zr 4d lies far down, among the s bands, which pull its lower mark down to −9.9 eV, and can pull its centre too, which comes out at −4.31 eV, so neither is given as a value.", "Within 1.5 eV of the Fermi level the density of states, per eV and atom and averaged over about 0.1 eV, is highest (1.40) at −0.70 eV. It stays above half of that from −0.83 to −0.53 eV. Unaveraged, it is under 0.002, as in a gap or a very light band, from about +1.28 to +1.48 eV.", "The remaining notes are on the crystal's structure and ground state.", "The magnetic order is undecided, since the lowest states are too close to rank with confidence."]}, "run_times": {"this_property": ["Our DFT code, r²SCAN single point with density of states (12 atoms, 6×6×6 k-mesh, 1,440-point k-mesh for the density of states, spin-polarised): 2.4 min on 16 vCPUs (Intel Xeon)."]}}